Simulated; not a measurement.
{"formula": "ZnWO4", "space_group": "P2/c", "property": "the optical frequencies, with the atoms that move in each", "method": {"name": "lattice dynamics at Γ, starting from the crystal as relaxed in AM05", "program": "VASP 6.6.1", "run_in": "AM05", "as_run": ["VASP calculated the vibrations at Γ from displacements in AM05, for the relaxed crystal."], "in_general": "The harmonic frequencies at the zone centre of the primitive cell are calculated in the ground state's own method and magnetic order, for a metal or an insulator. They leave out the longitudinal shift, anharmonicity and the rest of the zone, so they can't show that a crystal is stable. Against 15 or more crystals' measurements, r²SCAN's and HSE06's highest frequency was typically 2 or 3% off, more if soft. Our DFT code gives the force constants, or VASP the forces on displaced atoms, from which our own scripts take them. The scripts impose the crystal's symmetry and the acoustic sum rule, and find the modes."}, "notes": ["VASP calculated the vibrations at Γ from displacements in AM05, for the relaxed crystal."], "values": {"lowest_optical_vibration_at_Γ_in_cm⁻¹": 84, "highest_vibration_at_Γ_without_the_longitudinal_shift_in_cm⁻¹": 881}, "structure": {"cell": {"a": 4.679, "b": 5.738, "c": 4.911, "beta": 90.81}, "sites": [["Zn", "2e", 0, 0.1788, 0.25], ["W", "2f", 0.5, 0.6804, 0.25], ["O", "4g", 0.2427, 0.1258, 0.5967], ["O", "4g", 0.2842, 0.3941, 0.0647]], "relaxed_in": "AM05", "starting_structure": "a measured one from the Crystallography Open Database"}, "notes_on_the_results": {"notes": ["Optical vibrations at Γ in cm⁻¹, each with the element that has the largest share of its kinetic energy: 84 (76% W), 115 (63% Zn), 135 (50% Zn), 135 (76% Zn), 145 (79% Zn), 166 (71% Zn), 168 (75% Zn), 185 (55% W), 186 (74% O), 236 (84% O), 258 (86% O), 268 (42% W), 269 (98% O), 272 (64% O), 306 (98% O), 313 (94% O), 328 (88% O), 331 (97% O), 348 (92% O), 394 (98% O), 418 (100% O), 443 (98% O), 496 (99% O), 498 (96% O), 529 (100% O), 539 (89% O), 645 (95% O), 650 (97% O), 695 (97% O), 745 (89% O), 773 (91% O), 842 (99% O), 881 (97% O). In a polar crystal these are the transverse frequencies.", "Each element's frequency in cm⁻¹, if one of its atoms moved in every primitive cell, all in step, with the other atoms held, as a root mean square over sites and directions: Zn 163, W 249 and O 504. The root mean square of all the frequencies at Γ, with the three acoustic ones as zero, is 429 cm⁻¹."]}, "run_times": {"this_calculation": ["VASP, AM05 forces in one displaced cell for Γ phonons, 18 runs (12 atoms, 108 k-points): 3.0 to 5.5 min each on 16 vCPUs, summing to 82 min."]}}